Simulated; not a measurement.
{"property": "formation energy and charge levels of a defect in a 2D semiconductor or insulator", "host": "monolayer WS₂ (2H) under 2% biaxial compression", "formula": "WS2", "defect": "Ta on a site of W", "symbol": "Ta_W", "series": ["Atoms on a site of W, in monolayer WS₂ under 2% biaxial compression, with what is put in changing", "Ta_W in monolayer WS₂, with the biaxial strain changing"], "method": "Plane-wave PAW DFT in our DFT code, on a free-standing monolayer that repeats only in its plane, with no symmetry and no vibrations. r²SCAN+rVV10 made 53 rough relaxations in a cell of 48 sites at one k-point, from different sites, remade bonds, random moves and net spins, and from the lowest neutral shapes among 120 relaxations in the learned potential PET-MAD and in another. r²SCAN+rVV10 relaxed the lowest few at each charge in the main cell of 108 sites at Γ, and HSE06, which has no dispersion here, relaxed the lowest few of those, and each charge's shape at the next. r²SCAN+rVV10 also tried HSE06's lowest. rev-vdW-DF2 relaxed only r²SCAN+rVV10's lowest, or failing that HSE06's. Each of these three functionals has its own lattice, which is strained and held. Forces were brought under 0.025 eV/Å. The charges from −2 to +2 were tried. The screened hybrid is a single point on HSE06's structure. It is r²SCAN with a share of exact exchange that follows the sheet's calculated screening, from 7% at short range to 100% at long range. Spin–orbit coupling is only in the values that name it, which are single points with any moment along the normal. Each listed charge's lowest state in the main cell was tested by our DFT code's search for lower electronic states. A charged cell is corrected to a lone defect by our own form of the dielectric-slab correction (after Komsa and others, Phys. Rev. X 4, 031044), with r²SCAN+rVV10's static polarisabilities and the far atoms' potentials.", "lab_check_and_known_error": "This kind missed its lab check for levels, sites and ionisation energies, and passed it for the type of doping. The levels were measured by tunnelling in Mo and W dichalcogenides on substrates, while these sheets are free, and are themselves uncertain by 0.1 to 0.35 eV. With spin–orbit shifts added, HSE06's one-electron levels missed 21 measured depths by 0.30 eV on average (14% of the gap, against a mark of 10%), mostly by being shallower, and ordered 87% of clearly different pairs rightly. Its charge transition levels missed 12 by 0.29 eV (15%), the screened hybrid's by 0.27 (14%), and both ordered only 55% rightly. HSE06 had the measured type of doping in 24 of 26 cases, and the site, shape or spin in 10 of 14, some of them measured on thicker crystals, and two hosts' ionisation energies missed by 3% on average. Before doubtful measurements were set aside those were 25 of 29, 10 of 15 and, for three hosts, 6%. No formation energy was checked against a measurement. In r²SCAN+rVV10, and mostly in Mo and W dichalcogenides, a cell about twice as large moved formation energies and levels by 0.02 eV on average (under 1% of the mean energy or gap), though a shallow carrier's can move by 0.2. In that functional VASP repeated 49 formation energies to 0.02 eV on average (0.7% of their mean size), and 99 levels to under 0.01 eV (0.3% of the gap). In 59 cases from across this kind, a search with three times the starts found an HSE06 state that was over 0.1 eV lower (4% of a typical gap) at 10 of 195 charges, by up to 0.85 eV, though at none in a Mo or W dichalcogenide.", "definitions": "A defect counts as named while its guests stay near their sites and no other atom leaves its own by most of a bond. Other defects of the same atoms, such as swaps, weren't searched in full. Charge transition levels are thermodynamic, between the lowest shapes and spins found at each charge, and include the weakly screened energy of charging a sheet in vacuum. Of the band gaps, only the screened hybrid's and G₀W₀'s have that energy too, so a level just beyond another method's edge (a negative depth) can be inside a free sheet's gap. The screened hybrid's depths can be a few tenths of an eV too large, as its gap is mostly wider than G₀W₀'s and lacks spin–orbit coupling. A substrate or a dielectric would narrow the gap, and make donors and acceptors shallower. A carrier spreads over the cell if its mean weight on the outer half of the atoms is over 60% of that on all. A charge that is only such a carrier isn't counted, and a method that doesn't hold a charge has no value for its levels. A defect that is positive at mid-gap acts as a donor, and one that is negative as an acceptor, while a neutral one may still be a deep trap. There two charges are given where a level lies within 0.1 eV, and a neutral defect's spread carrier counts as given up. The screening length is 2π times the in-plane polarisability. One-electron levels are Kohn–Sham eigenvalues above that method's valence band, aligned by the far atoms with no charge correction. They're among the ten bands on either side of the last filled one, less those that spread over the cell. Without spin or spin–orbit coupling each holds two electrons. HSE06's solid reservoirs have r²SCAN+rVV10's cells, which are scaled to its own minimum unless they hold layers, chains or molecules. In a limit that is rich in one of the host's elements, the monolayer sets the other's, and no further compound is considered. A method in which the monolayer is unstable against its elements has no such limits. Heights count from the bent sheet, and nearest atoms are in Å from the defect's middle, with z along the normal. Moments are Hirshfeld's. A small v is a vacancy.", "notes": ["At the charge +2, HSE06 didn't hold a further hole at the defect.", "At the charge +1, HSE06 didn't hold a further hole at the defect.", "At the charge -2, r²SCAN+rVV10 didn't hold a further electron at the defect."], "host_values": {"lattice_constants_Å": {"HSE06": [3.096], "r²SCAN+rVV10": [3.107], "rev-vdW-DF2": [3.11]}, "bonds_in_HSE06_Å": {"W–S": [2.39]}, "band_gap_eV": {"HSE06": 2.55, "screened hybrid": 3.12, "r²SCAN+rVV10": 2.11, "rev-vdW-DF2": 1.87, "r²SCAN+rVV10 with spin–orbit coupling": 1.76}, "valence_band_from_the_vacuum_eV": {"HSE06": -6.03, "screened hybrid": -6.36, "r²SCAN+rVV10": -5.87, "rev-vdW-DF2": -5.84, "r²SCAN+rVV10 with spin–orbit coupling": -5.65}, "static_screening_length_in_r²SCAN+rVV10_Å": 36.9, "formation_energy_eV_per_formula_unit": {"HSE06": -2.7, "r²SCAN+rVV10": -2.5, "rev-vdW-DF2": -2.45}}, "formation_energy_when_neutral_eV": {"caution": "Some of these results are doubtful; see the notes after them.", "from bcc Ta and bcc W": {"HSE06": -0.28, "r²SCAN+rVV10": -0.38, "rev-vdW-DF2": -0.28}, "on the two limits": "They are lower bounds, since a guest's own compounds with the host's elements may form first, which can raise them by several eV.", "W-rich, with Ta from bcc Ta": {"HSE06": -0.28, "r²SCAN+rVV10": -0.38, "rev-vdW-DF2": -0.28}, "S-rich, with Ta from bcc Ta": {"HSE06": -2.98, "r²SCAN+rVV10": -2.89, "rev-vdW-DF2": -2.73}, "notes_on_the_results": {"caution": ["The defect overlaps its images, so this value depends on the cell's size. In r²SCAN+rVV10 it moves by +0.15 eV from Γ to the zone's boundary. In rev-vdW-DF2 a carrier spreads over the cell, unlike in HSE06."]}}, "charge_with_the_Fermi_level_at_mid_gap": {"HSE06": "-1", "screened hybrid": "-1", "r²SCAN+rVV10": "-1", "rev-vdW-DF2": "-1"}, "charges_stable_within_the_gap": {"HSE06": [0, -1], "screened hybrid": [0, -1]}, "charge_transition_levels": [{"transition": "(0/-1)", "caution": "Some of these results are doubtful; see the notes after them.", "from_the_vacuum_eV": {"HSE06": -5.45, "screened hybrid": -5.44, "r²SCAN+rVV10": -5.35, "rev-vdW-DF2": -5.35, "r²SCAN+rVV10 with spin–orbit coupling": -5.19}, "above_the_valence_band_eV": {"HSE06": 0.58, "screened hybrid": 0.92, "r²SCAN+rVV10": 0.51, "rev-vdW-DF2": 0.49, "r²SCAN+rVV10 with spin–orbit coupling": 0.47}, "below_the_conduction_band_eV": {"HSE06": 1.97, "screened hybrid": 2.21, "r²SCAN+rVV10": 1.59, "rev-vdW-DF2": 1.38, "r²SCAN+rVV10 with spin–orbit coupling": 1.29}, "notes_on_the_results": {"caution": ["The defect overlaps its images, so this value depends on the cell's size. In r²SCAN+rVV10 it moves by -0.15 eV from Γ to the zone's boundary. In rev-vdW-DF2 and r²SCAN+rVV10 with spin–orbit coupling a carrier spreads over the cell, unlike in HSE06."]}}], "agreement_of_the_methods": "HSE06, r²SCAN+rVV10 and rev-vdW-DF2 agree on the sign of the formation energy from the elements, and span 0.10 eV, or 26% of the largest. HSE06, screened hybrid, r²SCAN+rVV10 and rev-vdW-DF2 agree on its charge at mid-gap. From the vacuum, the 4 functionals' (0/-1) levels span 0.10 eV, or 4% of HSE06's gap.", "states": [{"charge": 0, "method": "HSE06", "net_spin_μB": 1, "structure": "One Ta lies on a site of W, with 6 S at 2.41 (×2) and 2.43 (×4) Å and 6 W at 3.08 (×2), 3.11 (×2) and 3.16 (×2) Å.", "largest_moments_μB": ["W 0.14", "W 0.14", "Ta 0.08"], "Bader_charges_e": ["Ta +1.83"], "one_electron_levels_in_the_gap_eV": {"HSE06": ["0.35: down, empty, 60% on W, 33% on S, 7% on Ta"], "r²SCAN+rVV10 with spin–orbit coupling": []}, "nearest_atoms": ["Ta 0.00 0.00 0.00", "S 1.56 -0.90 1.61", "S 1.56 -0.90 -1.61", "S -1.61 -0.89 -1.59", "S -0.03 1.84 1.59", "S -0.03 1.84 -1.59", "S -1.61 -0.89 1.59", "W 1.52 -2.68 0.00", "W 3.08 0.02 0.00", "W 1.53 2.71 0.00", "W -1.58 -2.68 0.00", "W -1.58 2.74 0.00", "W -3.16 0.00 0.00"]}, {"charge": -1, "method": "HSE06", "net_spin_μB": 0, "structure": "One Ta lies on a site of W, with 6 S at 2.42 Å and 6 W at 3.11 Å.", "Bader_charges_e": ["Ta +1.81"], "one_electron_levels_in_the_gap_eV": {"HSE06": [], "r²SCAN+rVV10 with spin–orbit coupling": []}, "charge_correction_eV": 0.82, "nearest_atoms": ["Ta 0.00 0.00 0.00", "S 0.00 1.82 1.60", "S 0.00 1.82 -1.60", "S 1.58 -0.91 -1.60", "S -1.58 -0.91 1.60", "S -1.58 -0.91 -1.60", "S 1.58 -0.91 1.60", "W 1.56 -2.69 0.00", "W 1.55 2.69 0.00", "W -3.11 0.00 0.00", "W -1.55 2.69 0.00", "W 3.11 0.00 0.00", "W -1.56 -2.69 0.00"]}], "run_times": ["r²SCAN+rVV10 single point in our DFT code (48 atoms): 15 s on 4 vCPUs (AMD EPYC).", "r²SCAN+rVV10 rough relaxations of the search, up to eight in turn, in our DFT code, 14 runs (48 atoms): 43 to 971 s each on 4 vCPUs (AMD EPYC, Intel Xeon).", "relaxations with a learned potential, and not DFT (48 atoms): 7 s on one shared H100.", "relaxations with the learned potential PET-MAD, and not DFT (48 atoms): 56 s on 16 vCPUs (Intel Xeon).", "r²SCAN+rVV10 single point in our DFT code, 4 runs (108 atoms): 25 to 111 s each on 16 vCPUs (AMD EPYC, AMD EPYC 9755, Intel Xeon).", "r²SCAN+rVV10 relaxation in our DFT code, 6 runs (108 atoms): 71 to 574 s each on 16 vCPUs (AMD EPYC, Intel Xeon).", "HSE06 single point in our DFT code (108 atoms): 9 s on one H200.", "HSE06 relaxation in our DFT code, 5 runs (108 atoms): 12 to 23 s each on one H100.", "HSE06 search for a lower electronic state in our DFT code, 2 runs (108 atoms): 32 to 36 s each on one H100.", "r²SCAN+rVV10 search for a lower electronic state in our DFT code, 2 runs (108 atoms): 237 to 264 s each on 16 vCPUs (AMD EPYC 9755, Intel Xeon 6975P-C).", "screened hybrid single point in our DFT code (108 atoms): 482 s on 16 vCPUs (AMD EPYC).", "screened hybrid single point with a search for a lower electronic state in our DFT code, 2 runs (108 atoms): 31 to 84 s each on one H100.", "rev-vdW-DF2 single point in our DFT code (108 atoms): 51 s on 16 vCPUs (AMD EPYC 9755).", "rev-vdW-DF2 relaxation with a search for a lower electronic state in our DFT code, 2 runs (108 atoms): 26 to 166 s each on 16 vCPUs (AMD EPYC, Intel Xeon 6975P-C).", "r²SCAN+rVV10 spin–orbit single point in our DFT code (108 atoms): 10 s on one H100.", "r²SCAN+rVV10 spin–orbit single point with a search for a lower electronic state in our DFT code, 2 runs (108 atoms): 16 to 28 s each on one H100."]}